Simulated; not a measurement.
{"fragment": "AlHBr", "formula": "AlHBr", "face": "Mo(110)", "about": "Part of a network of reactions for the thermal atomic layer deposition of Mo on itself. The slab was cut from the crystal at rev-vdW-DF2's lattice (a = 3.149 Å), and is 6.7 Å thick, with its lowest 50% of atoms held. In rev-vdW-DF2's tests of this slab with Cl, CO and an adatom, a finer k-mesh than the energies' moved an energy of adsorption by up to 0.03 eV (1.5%), a wider cell (where the site was the same) by 0.02 eV (0.8%), and more held layers by 0.02 eV (0.9%), where the percentages are of those energies' mean size. ", "method": "Plane-wave PAW DFT. rev-vdW-DF2 made the structures and vibrations, from starts that learned potentials proposed, and r²SCAN+rVV10, optB88-vdW and RPBE are single points on those structures. optB88-vdW is close kin to rev-vdW-DF2, so their agreement shows little, and RPBE has no dispersion, so it binds large fragments too weakly. A star marks what is adsorbed. Each fragment is alone in its cell on a clean face, where a film that grows is crowded and rough. Energies are electronic, with no zero-point energy unless they say so. The slab is Mo64, with its lowest 32 atoms held, in a cell of 1.12 nm² by 25 Å, with a dipole correction. Its k-mesh is 2×2 shifted for structures and 3×3 for energies, which are extrapolated from a Gaussian smearing of 0.2 eV. Each energy had a search for lower electronic states. rev-vdW-DF2's also tested for a magnet, and the other methods have spin only where it found one. Free molecules and solids were relaxed in rev-vdW-DF2 too, in cells and meshes of their own, and each method has one cutoff for them and the slab. Atoms count as bonded within 1.22 times the sum of their covalent radii plus 0.1 Å, and hollows of different stacking aren't told apart. Wavenumbers are with the slab held still, so by the reduced mass the stretch of a bond to one of its atoms is too low, by up to about half where that atom is much the lighter.", "search": "The learned potential PET-MAD relaxed 40 starts, which were made by docking it at random sites. It then tried 16 changes to the lowest. Another learned potential relaxed 96 more starts. DFT relaxed 6 of the proposed structures.", "known_errors": ["Against 9 binding energies of H, O and small molecules on Ru, Rh and Ir, derived from measurements, the mean absolute error was 0.33 eV (29% of the mean size) in rev-vdW-DF2, 0.49 (43%) in r²SCAN+rVV10, 0.33 (29%) in optB88-vdW and 0.29 (25%) in RPBE. In rev-vdW-DF2, all of them were too strong. RPBE's error is mostly that of NH₃ and two alkanes, which it binds too weakly or not at all. In rev-vdW-DF2, 7 differences between them of over 0.2 eV (0.61 on average) were 25% off, and 100% had the right sign. So rev-vdW-DF2 missed our pass mark (0.2 eV and 25%, with differences under 50% off and 85% right in sign). Trends between faces are barely tested. No measured case had a halogen, a precursor or a large ligand, or was on Mo or a compound.", "In all 26 whole reactions that were checked against tabulated enthalpies (of metal halides, carbonyls and RuO₄), all four methods put the way from the gaseous precursor to the film too far uphill, by a mean 1.6 to 1.9 eV a molecule (47% to 57% of the mean size). Their spread doesn't show this error, and how it's shared among the steps is unknown.", "A random 75 early fragments were searched again, about three times as hard and from another seed. In rev-vdW-DF2 that found a state over 0.1 eV lower (3% of a mean formation energy) in 6 of them, by at most 0.8 eV. The larger ones among them had had about 50 to 65 starts on PET-MAD, where later ones have 112."], "first_starts_that_became_something_else_on_PET-MAD": {"Al* + Br* + H*": 21, "AlH* + Br*": 11, "AlBr* + H*": 4}, "formation_energy_eV": {"reaction": "Al(solid) + HBr(g) → AlHBr*", "rev-vdW-DF2": -2.84, "r²SCAN+rVV10": -3.02, "optB88-vdW": -2.94, "RPBE": -2.13, "range": "0.89 eV, 33% of their mean size (0.18 eV without RPBE)", "signs": "agree"}, "in_rev-vdW-DF2": {"bonded": "Al to 3 Mo; Br to 3 Mo", "bonds_to_the_slab_Å": {"Al1–Mo(s)": [2.61, 2.71, 2.89], "Br2–Mo(s)": [2.67, 2.71, 2.75]}, "own_bonds_Å": {"Al1–H3": 1.59}, "bader_charge_e": -0.1, "bader_charges_e": {"Al1": 1.13, "Br2": -0.54, "H3": -0.69}, "work_function_eV": {"clean": 4.84, "with_it": 4.82}, "d_band_centre_of_the_bonded_atoms_when_clean_eV": -0.21, "largest_move_of_a_slab_atom_Å": 0.1, "wavenumbers_cm-1": "72 75 104 121 148 282 375 440 1848", "poses_and_their_eV_above_it_on_the_structures_mesh": [["Al to 3 Mo; Br to 3 Mo", 0.0], ["Al to 3 Mo; H to 1 Mo", 0.15]], "structure_Å": "Al1 0.00 0.00 2.14; Br2 0.66 -2.96 2.15; H3 0.10 -0.12 3.73; Mo(s) 1.26 0.69 -0.04; Mo(s) -0.69 -1.88 0.07; Mo(s) -1.57 0.66 0.03; Mo(s) 2.13 -1.91 0.07; Mo(s) 0.32 -4.52 0.02"}, "doubts": ["Some of these results are doubtful; see the notes after them."], "notes_on_the_results": {"doubts": ["It is 0.15 eV higher in rev-vdW-DF2 in the lowest pose found with no bond past the usual limit.", "In DFT 4 of its 6 starts didn't stay whole, and the lowest of those became AlH* + Br*, so this minimum may be a high and short-lived one, whose energy is no guide to how strongly the face binds it."]}, "run_times": ["a search for a fragment's poses with the learned potential PET-MAD (67 atoms): 121 s on 16 vCPUs (AMD EPYC).", "relaxations with a learned potential, and not DFT (67 atoms): 11 s on one shared H100.", "rev-vdW-DF2 relaxation of a slab, 7 runs (64 to 67 atoms): 29 to 265 s each on 16 vCPUs (AMD EPYC, Intel Xeon).", "rev-vdW-DF2 single point on a slab, with a search for lower electronic states, 3 runs (64 to 67 atoms): 20 to 290 s each on 16 vCPUs (AMD EPYC).", "r²SCAN+rVV10 single point on a slab, with a search for lower electronic states, 2 runs (64 to 67 atoms): 166 to 205 s each on 16 vCPUs (AMD EPYC).", "optB88-vdW single point on a slab, with a search for lower electronic states, 2 runs (64 to 67 atoms): 41 to 68 s each on 16 vCPUs (AMD EPYC, Intel Xeon).", "RPBE single point on a slab, with a search for lower electronic states, 2 runs (64 to 67 atoms): 45 to 46 s each on 16 vCPUs (AMD EPYC).", "rev-vdW-DF2 force constants of an adsorbate by finite differences in the DFT code (67 atoms): 237 s on 16 vCPUs (AMD EPYC)."]}